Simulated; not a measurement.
{"formula": "LaGaTe2", "space_group": "P2_1/m", "property": "relaxed structure and formation energy", "method": {"name": "r²SCAN+rVV10", "program": "dft", "known_error": "On compounds with a large volume per atom in our tests, it missed measured formation enthalpies by 0.06 eV per atom and volumes by 1.7% on average. Its competing phases and elements may have used any of our builds. Put on one zero, their energies agreed within 0.13 meV per atom in nine of ten, but about one magnetic run in fifty ended in another state."}, "notes": ["A learned potential took the relaxation's first steps, and DFT finished it. No distortion of lower symmetry was looked for, except any that an order of spins or orbitals brings, so the crystal may be unstable against one.", "The values with spin–orbit coupling rest on a further run, with no atom moved. All the others leave it out.", "The hull is built from a list of measured and predicted phases of these elements, in the same method. Most of those were relaxed by a learned potential and then loosely by DFT, which in a few left the potential's cell as it was.", "A label such as Te1 counts that element's sites, in the structure's order.", "The formation energy is relative to double hcp La, α-Ga and trigonal Te.", "Our list of phases has no other structure of this formula, so none was compared.", "The gap in r²SCAN+rVV10 is typically 20 to 30% too narrow, by our tests."], "structure": {"cell": {"a": 6.293, "b": 4.503, "c": 8.839, "beta": 110.32}, "sites": [["La", "2e", 0.1359, 0.25, 0.2919], ["Ga", "2e", 0.2663, 0.25, 0.8125], ["Te", "2e", 0.7043, 0.25, 0.4207], ["Te", "2e", 0.7241, 0.25, 0.9306]], "relaxed_in": "r²SCAN+rVV10", "before_relaxation": {"source": "a calculated one from the Alexandria database", "space_group": "P2_1/m", "cell": {"a": 6.322, "b": 4.568, "c": 8.856, "beta": 110.42}, "sites": [["La", "2e", 0.1385, 0.25, 0.2937], ["Ga", "2e", 0.2621, 0.25, 0.8158], ["Te", "2e", 0.7065, 0.25, 0.4223], ["Te", "2e", 0.7273, 0.25, 0.9299]]}}, "values": {"formation_energy_eV_per_atom": -1.258, "energy_above_hull_meV_per_atom": 23, "cohesive_energy_eV_per_atom": 4.33, "band_gap_eV": 1.27, "gap_is_direct": false, "least_direct_gap_eV": 1.32, "density_g_per_cm3": 6.56, "volume_Å3_per_atom": 29.36, "magnetic_order": "none", "formation_energy_with_spin_orbit_eV_per_atom": -1.252, "band_gap_with_spin_orbit_eV": 1.21, "least_direct_gap_with_spin_orbit_eV": 1.25, "dimensions_of_bonding": 3, "is_polar": false, "nearest_neighbours_Å": {"Ga–Te": 2.7, "La–Ga": 3.27}, "neighbours": {"La": "2 Ga at 3.27 Å and 7 Te at 3.28 to 3.36 Å", "Ga": "5 Te (1 at 2.70, 2 at 3.10 and 2 at 3.18 Å) and 2 La at 3.27 Å", "Te1": "2 Ga at 3.10 Å and 4 La (2 at 3.28, 1 at 3.29 and 1 at 3.36 Å)", "Te2": "3 Ga (1 at 2.70 and 2 at 3.18 Å) and 3 La (2 at 3.30 and 1 at 3.34 Å)"}, "lowest_mixture_of_other_formulas": [{"formula": "La2Te3", "space_group": "Pnma", "share_of_atoms": 0.625, "formation_energy_eV_per_atom": -1.885, "structure_is_by_analogy": true}, {"formula": "GaTe", "space_group": "C2/m", "share_of_atoms": 0.25, "formation_energy_eV_per_atom": -0.416, "structure_is_from": "the Materials Project"}, {"formula": "Ga", "share_of_atoms": 0.125}], "energy_above_that_mixture_meV_per_atom": 23}, "notes_on_the_results": {"notes": ["Through its 7 Te, La shares edges with 8 La and 6 Ga, and corners with 2 La and 5 Ga. Through its 5 Te, Ga shares edges with 6 La and 4 Ga, and corners with 5 La.", "The relaxed crystal is itself among the listed phases, one from Alexandria.", "No moments survive from a start with parallel spins.", "The band gap is indirect, from a point near k = (0.24, 0, −0.57) to a point near k = (0.16, 0, 0.37). At their nearest, the two edges' k-points lie 0.11 Å⁻¹ apart. The least direct gap lies at a point near k = (0.25, 0, −0.62). Here k is in the reciprocal axes of the conventional cell."]}, "run_times": {"relaxation_and_ground_state": ["The learned potential PET-MAD, first guess at the structure, which DFT may not use (8 atoms): 10 s on 4 vCPUs (Intel Xeon).", "r²SCAN+rVV10 single point, 3 runs (8 atoms): from 8 s (36 k-points) to 26 s (160 k-points) on 4 vCPUs, summing to 48 s.", "r²SCAN+rVV10 relaxation (8 atoms, 36 k-points, 7 steps): 14 s on 4 vCPUs (AMD EPYC 9R45).", "r²SCAN+rVV10 single point with band energies, 5 runs (8 atoms, 36 k-points): from 6 s (bands at 20 k-points) to 25 s (bands at 66 k-points) on 4 vCPUs, summing to 70 s.", "r²SCAN+rVV10+SOC single point with band energies (8 atoms, 36 k-points, bands at 14 k-points): 21 s on 4 vCPUs (AMD EPYC 9R45).", "Together these used 11 vCPU-minutes."]}}